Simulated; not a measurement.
{"subject": "Diffusion of Rh along the coincidence interface of Cu(111) with Si-terminated 3C-SiC(111)", "series": ["Solutes and the host's own atoms diffusing along the coincidence interface of Cu(111) with Si-terminated 3C-SiC(111), in which the moving element changes", "Diffusion of Rh along interfaces of Cu (fcc), in which the liner or cap changes"], "method": "Plane-wave PAW r²SCAN, at a cutoff of 450 eV, with no spin–orbit coupling, zero-point energy, tunnelling or entropy. The periodic cell has 163 sites and one defect, 9.1 Å from its images. Its size is fixed, as are the atoms at its second interface, 14.4 Å away through the Cu and 10.3 Å on the other side. The perfect crystal's cell has 108 sites, and meshes that are about as dense. A learned potential proposed the defect's forms and the hops between them, some of several atoms at once, from 4.5 Å into the Cu, where heights are negative, to 1.0 Å beyond the interface. The guest wasn't tried on the sites of the SiC or inside that, where it may lie lower. An optimiser of ours then relaxed on r²SCAN's forces the forms that might be lowest, and the forms and saddles of the lowest routes, aiming at 0.03 eV/Å, on 6 k-points and with a Gaussian smearing of 0.25 eV. Those runs had no spin. It passed by those of the host's hops that the potential, corrected by the case's DFT results, put about 0.3 eV or more under their route's top. For some lesser hop it found only a path that stays under the route's top, and no saddle. Hops in which atoms pass from site to site in a ring round the cell were left out. Each relaxed hop was traced from end to end, in steps that move no atom by more than about 1 Å, so a short one may have no points but its ends and its top. No frequencies were calculated. Each energy is a single point on 34 k-points, with a search for lower electronic states, extrapolated from a smearing of 0.15 eV. There the program solves a few k-points and interpolates to the rest, and the search's trials take a coarser mesh. The other methods are such single points on r²SCAN's deciding structures, on 34 k-points, scaled to their own volume of Cu: PBEsol (390 eV, lengths × 0.9964) and RPBE (390 eV, lengths × 1.0269). Lengths, charges and moments are r²SCAN's. A route is a chain of hops that carries Rh on without end, at least partly along the named direction, and its migration barrier is its highest point over that defect's lowest form. A guest and its vacancy or extra atom travel together, within about half the cell's width, so routes on which they part are left out. Each activation energy counts from the lowest state in its own cell, so where the interface binds the mover it can have a higher one than the crystal and still carry more. An activation energy adds the cost of forming that defect from the lowest state of Rh in the same cell, with the host's atoms taken from or given to the perfect crystal.", "known_errors": "In random cases without a gap, a second search, twice as hard and on another potential, changed the easiest direction's value by 0.03 eV on average (2% of the mean value), and by over 0.1 eV in 4 of 32, and the other direction's by 0.02 eV on average (1% of the mean value), and by over 0.1 eV in 3 of 32. In tests, mostly of metals' grain boundaries, a new search in a cell of about twice the area changed the easiest direction's value by 0.15 eV on average (8% of the mean value), and by over 0.1 eV in 7 of 12, and the other direction's by 0.13 eV on average (6% of the mean value), and by over 0.1 eV in 3 of 11. One ordered boundary or interface at 0 K isn't a real one, which is more disordered and has many routes.", "lab_check": "This sort missed its lab check, of activation energies along wires' interfaces. Differences between liners or caps were off by 0.39 eV, or 128% of their measured size. Real liners and caps are often amorphous, and ours are crystals.", "clean_interface": {"method": "r²SCAN", "surface_cells_of_wire_and_partner": [13, 9], "angle_between_their_shortest_lattice_vectors_deg": 13.9, "wire_strain_percent": 0, "partner_principal_strains_percent": [-1.4, -1.4], "wire_thickness_A": 14.4, "partner_thickness_A": 10.3, "wire_atoms_in_a_full_layer": 13, "wire_atoms_added_at_the_interface": 0, "wires_outer_layers": [{"atoms": 13, "spacing_from_the_partners_first_layer_A": 2.2}], "pairs_across_the_interface": {"Cu-C": {"shortest_A": 2.81}, "Cu-Si": {"shortest_A": 2.33, "within_2.92_A": {"pairs_per_nm2": 26.4, "mean_A": 2.55}}}, "work_of_separation_J_m2": 3.3, "work_of_parting_one_layer_within_the_wire_J_m2": 2.95, "found_by": "learned potentials' searches over translations and the number of the wire's atoms, with the lowest forms relaxed in r²SCAN. The orientation and termination were chosen, and the interface was kept sharp."}, "in_the_perfect_crystal": [{"defect": "Rh on a site", "searched": {"PET-MAD": {"starts": 5, "forms": 1}, "r²SCAN": {"forms": 1}}, "forms": [{"form": "A", "Rh": {"neighbours_A": {"Cu": [2.56, 2.56, 2.56, 2.56, 2.56, 2.56, 2.56, 2.56, 2.56, 2.56, 2.56, 2.56]}, "next_atom_beyond_those_A": 3.58, "Voronoi_volume_A3": 11.9, "from_the_nearest_Cu_site_A": 0.0, "Bader_charge_e": -0.42}, "over_the_lowest_form_eV": {"r²SCAN": 0.0}}], "lowest_form_over_the_lowest_state_of_Rh_here_eV": {"r²SCAN": 0.0, "PBEsol": 0.0, "RPBE": 0.0}}, {"defect": "Rh in place of Cu, with one Cu vacancy", "searched": {"PET-MAD": {"starts": 20, "forms": 6, "paths": 9}, "r²SCAN": {"forms": 6, "paths": 1}}, "forms": [{"form": "A", "Rh": {"neighbours_A": {"Cu": [2.55, 2.55, 2.55, 2.55, 2.55, 2.55, 2.55, 2.55, 2.56, 2.56, 2.56, 2.56]}, "next_atom_beyond_those_A": 3.57, "Voronoi_volume_A3": 11.8, "from_the_nearest_Cu_site_A": 0.01, "Bader_charge_e": -0.44}, "emptiest_Cu_site_before_it_was_emptied": {"neighbours_A": {"Cu": [2.53, 2.53, 2.53, 2.53, 2.53, 2.53, 2.53, 2.53, 2.53, 2.53, 2.53, 2.53]}, "next_atom_beyond_those_A": 3.58, "Voronoi_volume_A3": 11.4}, "nearest_atom_to_that_site_now_A": 2.5, "Rh_to_that_A": 3.57, "over_the_lowest_form_eV": {"r²SCAN": 0.0}}, {"form": "B", "Rh": {"neighbours_A": {"Cu": [2.55, 2.55, 2.56, 2.56, 2.56, 2.56, 2.56, 2.56, 2.56, 2.56, 2.56, 2.56]}, "next_atom_beyond_those_A": 3.56, "Voronoi_volume_A3": 11.9, "from_the_nearest_Cu_site_A": 0.01, "Bader_charge_e": -0.43}, "emptiest_Cu_site_before_it_was_emptied": {"neighbours_A": {"Cu": [2.53, 2.53, 2.53, 2.53, 2.53, 2.53, 2.53, 2.53, 2.53, 2.53, 2.53, 2.53]}, "next_atom_beyond_those_A": 3.58, "Voronoi_volume_A3": 11.4}, "nearest_atom_to_that_site_now_A": 2.49, "Rh_to_that_A": 5.65, "over_the_lowest_form_eV": {"r²SCAN": 0.03}}, {"form": "C", "Rh": {"neighbours_A": {"Cu": [2.55, 2.55, 2.55, 2.56, 2.56, 2.56, 2.56, 2.56, 2.56, 2.56, 2.56, 2.59]}, "next_atom_beyond_those_A": 3.57, "Voronoi_volume_A3": 11.9, "from_the_nearest_Cu_site_A": 0.01, "Bader_charge_e": -0.42}, "emptiest_Cu_site_before_it_was_emptied": {"neighbours_A": {"Cu": [2.53, 2.53, 2.53, 2.53, 2.53, 2.53, 2.53, 2.53, 2.53, 2.53, 2.53, 2.53]}, "next_atom_beyond_those_A": 3.58, "Voronoi_volume_A3": 11.4}, "nearest_atom_to_that_site_now_A": 2.46, "Rh_to_that_A": 5.05, "over_the_lowest_form_eV": {"r²SCAN": 0.06}}, {"form": "D", "Rh": {"neighbours_A": {"Cu": [2.52, 2.53, 2.53, 2.53, 2.55, 2.55, 2.58, 2.58, 2.58, 2.58, 2.58]}, "next_atom_beyond_those_A": 3.5, "Voronoi_volume_A3": 12.8, "from_the_nearest_Cu_site_A": 0.06, "Bader_charge_e": -0.4}, "emptiest_Cu_site_before_it_was_emptied": {"neighbours_A": {"Cu": [2.53, 2.53, 2.53, 2.53, 2.53, 2.53, 2.53, 2.53, 2.53, 2.53, 2.53, 2.53]}, "next_atom_beyond_those_A": 3.58, "Voronoi_volume_A3": 11.4}, "nearest_atom_to_that_site_now_A": 2.47, "Rh_to_that_A": 2.47, "over_the_lowest_form_eV": {"r²SCAN": 0.07}}], "lowest_form_over_the_lowest_state_of_Rh_here_eV": {"r²SCAN": 1.14, "PBEsol": 1.24, "RPBE": 0.98}, "main_hops": [{"hop": 1, "between_forms": ["D", "D"], "atoms_that_move_A": [["Rh", 2.41]], "Rh_at_the_top": {"neighbours_A": {"Cu": [2.41, 2.41, 2.41, 2.41, 2.72, 2.73, 2.73, 2.73]}, "next_atom_beyond_those_A": 3.28, "Voronoi_volume_A3": 14.8, "Bader_charge_e": -0.29}, "top_over_its_two_ends_eV": {"r²SCAN": [1.18, 1.18]}, "top_over_the_lowest_form_eV": {"r²SCAN": 1.25}}], "lowest_route_in_any_direction": {"hops_in_a_repeat": 5, "repeat_A": 2.53, "highest_hop": 1, "migration_barrier_eV": {"r²SCAN": 1.25, "PBEsol": 1.26, "RPBE": 1.13}}}, {"defect": "Rh as an interstitial, or on a site beside an interstitial Cu atom", "not_calculated": "The learned potential put this defect's forms, and any routes that it found, over 1 eV above another's."}], "at_the_interface": [{"defect": "Rh on a site", "searched": {"PET-MAD": {"starts": 26, "forms": 11}, "r²SCAN": {"forms": 5}}, "forms": [{"form": "A", "Rh": {"height_A": -0.63, "neighbours_A": {"C": [2.38], "Si": [2.44, 2.46, 2.6], "Cu": [2.58, 2.59, 2.6, 2.63, 2.65, 2.67, 2.83, 2.83, 2.89]}, "next_atom_beyond_those_A": 3.75, "Voronoi_volume_A3": 12.6, "from_the_nearest_Cu_site_A": 0.47, "Bader_charge_e": -0.52}, "over_the_lowest_form_eV": {"r²SCAN": 0.0}}], "lowest_form_over_the_lowest_state_of_Rh_here_eV": {"r²SCAN": 0.0, "PBEsol": 0.0, "RPBE": 0.0}}, {"defect": "Rh in place of Cu, with one Cu vacancy", "searched": {"PET-MAD": {"starts": 240, "forms": 211, "paths": 283}, "r²SCAN": {"forms": 34, "paths": 27, "further_tops_looked_at": 14}}, "forms": [{"form": "A", "Rh": {"height_A": -0.66, "neighbours_A": {"C": [2.4], "Si": [2.44, 2.46, 2.65], "Cu": [2.57, 2.6, 2.62, 2.67, 2.67, 2.68, 2.78, 2.81, 2.87]}, "next_atom_beyond_those_A": 3.75, "Voronoi_volume_A3": 12.7, "from_the_nearest_Cu_site_A": 0.44, "Bader_charge_e": -0.51}, "emptiest_Cu_site_before_it_was_emptied": {"height_A": -1.07, "neighbours_A": {"Cu": [2.47, 2.51, 2.51, 2.54, 2.55, 2.56, 2.57, 2.57, 2.58], "Si": [2.6, 2.74]}, "next_atom_beyond_those_A": 3.11, "Voronoi_volume_A3": 12.4}, "nearest_atom_to_that_site_now_A": 2.32, "Rh_to_that_A": 4.2, "over_the_lowest_form_eV": {"r²SCAN": 0.0}}, {"form": "B", "Rh": {"height_A": -0.65, "neighbours_A": {"C": [2.39], "Si": [2.41, 2.51, 2.61], "Cu": [2.59, 2.6, 2.64, 2.65, 2.67, 2.67, 2.82, 2.82, 2.85]}, "next_atom_beyond_those_A": 3.72, "Voronoi_volume_A3": 12.7, "from_the_nearest_Cu_site_A": 0.45, "Bader_charge_e": -0.51}, "emptiest_Cu_site_before_it_was_emptied": {"height_A": -1.07, "neighbours_A": {"Cu": [2.47, 2.51, 2.51, 2.54, 2.55, 2.56, 2.57, 2.57, 2.58], "Si": [2.6, 2.74]}, "next_atom_beyond_those_A": 3.11, "Voronoi_volume_A3": 12.4}, "nearest_atom_to_that_site_now_A": 2.25, "Rh_to_that_A": 4.67, "over_the_lowest_form_eV": {"r²SCAN": 0.03}}, {"form": "C", "Rh": {"height_A": -0.62, "neighbours_A": {"C": [2.36], "Si": [2.41, 2.46, 2.58], "Cu": [2.58, 2.61, 2.61, 2.63, 2.66, 2.81, 2.82, 2.84]}, "next_atom_beyond_those_A": 3.74, "Voronoi_volume_A3": 13.2, "from_the_nearest_Cu_site_A": 0.5, "Bader_charge_e": -0.53}, "emptiest_Cu_site_before_it_was_emptied": {"height_A": -1.0, "neighbours_A": {"Cu": [2.47, 2.52, 2.52, 2.54, 2.56, 2.58, 2.6, 2.62, 2.62], "Si": [2.57, 2.69, 3.07], "C": [2.81]}, "next_atom_beyond_those_A": 3.63, "Voronoi_volume_A3": 12.4}, "nearest_atom_to_that_site_now_A": 2.21, "Rh_to_that_A": 2.84, "over_the_lowest_form_eV": {"r²SCAN": 0.07}}, {"form": "D", "Rh": {"height_A": -0.9, "neighbours_A": {"Si": [2.5, 2.62, 2.63], "Cu": [2.52, 2.56, 2.57, 2.61, 2.64, 2.64, 2.69, 2.73]}, "next_atom_beyond_those_A": 3.16, "Voronoi_volume_A3": 13.3, "from_the_nearest_Cu_site_A": 0.37, "Bader_charge_e": -0.58}, "emptiest_Cu_site_before_it_was_emptied": {"height_A": -1.16, "neighbours_A": {"Si": [2.39], "Cu": [2.47, 2.49, 2.52, 2.52, 2.53, 2.54, 2.54, 2.55, 2.57]}, "next_atom_beyond_those_A": 3.22, "Voronoi_volume_A3": 12.3}, "nearest_atom_to_that_site_now_A": 2.26, "Rh_to_that_A": 2.26, "over_the_lowest_form_eV": {"r²SCAN": 0.35}}, {"form": "E", "Rh": {"height_A": -1.11, "neighbours_A": {"Si": [2.33], "Cu": [2.52, 2.53, 2.55, 2.56, 2.57, 2.58, 2.59, 2.6]}, "next_atom_beyond_those_A": 3.13, "Voronoi_volume_A3": 13.8, "from_the_nearest_Cu_site_A": 0.15, "Bader_charge_e": -0.71}, "emptiest_Cu_site_before_it_was_emptied": {"height_A": -1.07, "neighbours_A": {"Cu": [2.47, 2.51, 2.51, 2.54, 2.55, 2.56, 2.57, 2.57, 2.58], "Si": [2.6, 2.74]}, "next_atom_beyond_those_A": 3.11, "Voronoi_volume_A3": 12.4}, "nearest_atom_to_that_site_now_A": 2.44, "Rh_to_that_A": 2.44, "over_the_lowest_form_eV": {"r²SCAN": 0.47}}, {"form": "F", "Rh": {"height_A": -1.09, "neighbours_A": {"Si": [2.35], "Cu": [2.52, 2.54, 2.55, 2.56, 2.57, 2.57, 2.58, 2.6, 2.61]}, "next_atom_beyond_those_A": 3.07, "Voronoi_volume_A3": 12.6, "from_the_nearest_Cu_site_A": 0.13, "Bader_charge_e": -0.72}, "emptiest_Cu_site_before_it_was_emptied": {"height_A": -3.16, "neighbours_A": {"Cu": [2.51, 2.52, 2.52, 2.52, 2.52, 2.52, 2.53, 2.55, 2.55, 2.56, 2.6, 2.62]}, "next_atom_beyond_those_A": 3.48, "Voronoi_volume_A3": 11.6}, "nearest_atom_to_that_site_now_A": 2.42, "Rh_to_that_A": 3.59, "over_the_lowest_form_eV": {"r²SCAN": 0.48}}, {"form": "G", "Rh": {"height_A": -1.03, "neighbours_A": {"Si": [2.36, 2.89], "Cu": [2.5, 2.55, 2.57, 2.58, 2.59, 2.59, 2.63, 2.63]}, "next_atom_beyond_those_A": 3.09, "Voronoi_volume_A3": 13.9, "from_the_nearest_Cu_site_A": 0.29, "Bader_charge_e": -0.6}, "emptiest_Cu_site_before_it_was_emptied": {"height_A": -1.14, "neighbours_A": {"Si": [2.38], "Cu": [2.47, 2.5, 2.52, 2.52, 2.53, 2.54, 2.54, 2.57, 2.58]}, "next_atom_beyond_those_A": 3.06, "Voronoi_volume_A3": 12.3}, "nearest_atom_to_that_site_now_A": 2.23, "Rh_to_that_A": 2.69, "over_the_lowest_form_eV": {"r²SCAN": 0.71}}], "lowest_form_over_the_lowest_state_of_Rh_here_eV": {"r²SCAN": 0.93, "PBEsol": 1.05, "RPBE": 0.85}, "main_hops": [{"hop": 1, "between_forms": ["D", "E"], "atoms_that_move_A": [["Rh", 2.15]], "Rh_at_the_top": {"height_A": -0.6, "neighbours_A": {"C": [2.34], "Si": [2.38, 2.39, 2.7], "Cu": [2.4, 2.53, 2.66, 2.91]}, "next_atom_beyond_those_A": 3.0, "Voronoi_volume_A3": 15.2, "Bader_charge_e": -0.5}, "top_over_its_two_ends_eV": {"r²SCAN": [0.73, 0.6]}, "top_over_the_lowest_form_eV": {"r²SCAN": 1.07}}, {"hop": 2, "between_forms": ["one that isn't listed", "one that isn't listed"], "atoms_that_move_A": [["Cu", 2.31]], "Cu_at_the_top": {"height_A": -1.06, "neighbours_A": {"Cu": [2.29, 2.38, 2.38], "Si": [2.37]}, "next_atom_beyond_those_A": 2.69, "Voronoi_volume_A3": 15.2, "Bader_charge_e": -0.0}, "top_over_the_lowest_form_eV": {"r²SCAN": 1.13}}, {"hop": 3, "between_forms": ["one that isn't listed", "one that isn't listed"], "atoms_that_move_A": [["Cu", 2.55]], "Cu_at_the_top": {"height_A": -0.96, "neighbours_A": {"Cu": [2.27, 2.3, 2.43, 2.79, 2.8], "Si": [2.51, 2.59], "C": [2.82]}, "next_atom_beyond_those_A": 3.21, "Voronoi_volume_A3": 15.4, "Bader_charge_e": 0.07}, "top_over_the_lowest_form_eV": {"r²SCAN": 1.13}}, {"hop": 4, "between_forms": ["one that isn't listed", "one that isn't listed"], "atoms_that_move_A": [["Cu", 2.63]], "Cu_at_the_top": {"height_A": -1.14, "neighbours_A": {"Cu": [2.27, 2.34, 2.63, 2.7], "Si": [2.38], "Rh": [2.46]}, "next_atom_beyond_those_A": 3.03, "Voronoi_volume_A3": 15.6, "Bader_charge_e": 0.03}, "top_over_the_lowest_form_eV": {"r²SCAN": 1.15}}, {"hop": 5, "between_forms": ["G", "F"], "atoms_that_move_A": [["Cu", 2.35]], "Cu_at_the_top": {"height_A": -2.09, "neighbours_A": {"Cu": [2.37, 2.37, 2.4, 2.4, 2.7, 2.72, 2.74], "Rh": [2.71]}, "next_atom_beyond_those_A": 3.21, "Voronoi_volume_A3": 14.8, "Bader_charge_e": 0.1}, "top_over_its_two_ends_eV": {"r²SCAN": [0.44, 0.67]}, "top_over_the_lowest_form_eV": {"r²SCAN": 1.15}}], "lowest_route_along_[-101]": {"hops_in_a_repeat": 28, "repeat_A": {"[-101]": 6.32, "[1-21]": 6.57}, "highest_hop": 5, "migration_barrier_eV": {"r²SCAN": 1.15, "PBEsol": 1.23, "RPBE": 1.02}}, "lowest_route_along_[1-21]": {"hops_in_a_repeat": 28, "repeat_A": {"[-101]": 6.32, "[1-21]": 6.57}, "highest_hop": 5, "migration_barrier_eV": {"r²SCAN": 1.15, "PBEsol": 1.23, "RPBE": 1.02}}}, {"defect": "Rh as an interstitial, or on a site beside an interstitial Cu atom", "not_calculated": "The learned potential put this defect's forms, and any routes that it found, over 1 eV above another's."}], "result": {"in the perfect crystal": {"carried_in_r²SCAN_by": "Rh in place of Cu, with one Cu vacancy", "activation_energy_eV": {"r²SCAN": 2.38, "PBEsol": 2.5, "RPBE": 2.11}}, "along [-101]": {"carried_in_r²SCAN_by": "Rh in place of Cu, with one Cu vacancy", "activation_energy_eV": {"r²SCAN": 2.07, "PBEsol": 2.28, "RPBE": 1.87}}, "along [1-21]": {"carried_in_r²SCAN_by": "Rh in place of Cu, with one Cu vacancy", "activation_energy_eV": {"r²SCAN": 2.07, "PBEsol": 2.28, "RPBE": 1.87}}, "segregation_energy_eV_negative_if_bound": {"r²SCAN": -0.58, "PBEsol": -0.6, "RPBE": -0.53}, "easiest_top_over_the_lowest_state_in_the_perfect_crystal_eV": {"r²SCAN": 1.5, "PBEsol": 1.68, "RPBE": 1.34}, "easiest_direction_less_the_perfect_crystal_eV": {"r²SCAN": -0.31, "PBEsol": -0.22, "RPBE": -0.24}, "agreement": "The methods agree on the sign. In r²SCAN, PBEsol and RPBE the activation energy is lower along the interface. They span 0.09 eV, or 29% of the largest.", "with_the_segregation_energy_counted": {"about": "That difference plus the segregation energy is the change in the activation energy of the flux of Rh, while it's dilute and in equilibrium with the perfect crystal. A strongly bound one soon fills its sites, and then gains less.", "easiest_direction_less_the_perfect_crystal_eV": {"r²SCAN": -0.89, "PBEsol": -0.82, "RPBE": -0.77}, "agreement": "The methods agree on the sign. In r²SCAN, PBEsol and RPBE that flux has a lower activation energy along the interface. They span 0.12 eV, or 13% of the largest."}, "log10_rates": {"about": "The common logarithm of (kT/h) exp(−E/kT), per second, with that activation energy as E. The prefactor is assumed, and entropies and correlation are left out, so it may be off by a few powers of ten.", "at_100_C": {"easiest direction": {"r²SCAN": -15.1, "PBEsol": -17.9, "RPBE": -12.4, "spread": 5.5}, "perfect crystal": {"r²SCAN": -19.3, "PBEsol": -20.9, "RPBE": -15.6, "spread": 5.3}}, "at_400_C": {"easiest direction": {"r²SCAN": -2.4, "PBEsol": -3.9, "RPBE": -0.9, "spread": 3.0}, "perfect crystal": {"r²SCAN": -4.7, "PBEsol": -5.6, "RPBE": -2.7, "spread": 2.9}}}}, "structures": {"of": "Rh in place of Cu, with one Cu vacancy, at the interface, relaxed in r²SCAN", "cell_A": [[8.8487, 2.1895, 0.0], [-6.3205, 6.5684, 0.0], [0.0, 0.0, 24.6907]], "interface_at_z_A": 12.35, "symbols": "Si Si Si Si Si Si Si Si Si C C C C C C C C C Cu Cu Cu Cu Cu Cu Cu Cu Cu Cu Cu Cu Cu Si Si Si Si Si Si Si Si Si C C C C C C C C C Si Si Si Si Si Si Si Si Si C C C C C C C C C Si Si Si Si Si Si Si Si Si C C C C C C C C C Cu Cu Cu Cu Cu Cu Cu Cu Cu Cu Cu Cu Cu Cu Cu Cu Cu Cu Cu Cu Cu Cu Cu Cu Cu Cu Cu Cu Cu Cu Cu Cu Cu Cu Cu Cu Cu Cu Cu Cu Cu Cu Cu Cu Cu Cu Cu Cu Cu Cu Cu Cu Cu Cu Cu Cu Cu Cu Cu Cu Cu Cu Cu Cu Cu Cu Cu Cu Cu Cu Cu Cu Cu Cu Cu Cu Rh", "lowest_form_A": [[-2.1, 2.19, 21.06], [-6.31, 6.56, 21.04], [0.85, 2.91, 21.06], [-4.21, 4.38, 21.06], [-3.35, 7.3, 21.06], [3.8, 3.65, 21.06], [-1.25, 5.11, 21.08], [5.92, 1.46, 21.06], [1.69, 5.83, 21.06], [-0.83, 3.4, 21.69], [1.28, 1.2, 21.67], [2.11, 4.13, 21.62], [-2.94, 5.59, 21.69], [4.23, 1.94, 21.62], [5.06, 4.87, 21.62], [0.01, 6.33, 21.69], [7.19, 2.69, 21.67], [2.94, 7.06, 21.67], [5.03, 4.46, 23.58], [3.69, 6.58, 23.55], [-6.31, 6.56, 23.5], [-1.25, 2.24, 23.5], [-2.57, 4.43, 23.49], [-3.74, 6.54, 23.5], [1.32, 2.08, 23.55], [-0.01, 4.31, 23.49], [-1.18, 6.58, 23.49], [3.9, 2.17, 23.58], [2.48, 4.3, 23.58], [1.23, 6.54, 23.5], [6.4, 2.28, 23.55], [2.91, 0.74, 13.46], [-1.23, 5.14, 13.4], [-0.43, 8.03, 13.47], [0.82, 2.95, 13.43], [1.69, 5.87, 13.45], [-6.34, 6.58, 13.44], [3.77, 3.68, 13.47], [-4.24, 4.4, 13.42], [6.74, 4.39, 13.42], [4.2, 1.96, 14.08], [0.0, 6.35, 14.12], [7.15, 2.69, 14.1], [2.09, 4.16, 14.11], [2.95, 7.08, 14.12], [1.24, 1.24, 14.1], [5.05, 4.89, 14.08], [-2.94, 5.6, 14.05], [-0.86, 3.43, 14.09], [-2.95, 5.6, 15.97], [-0.85, 3.42, 15.99], [0.0, 6.34, 16.01], [1.25, 1.23, 15.99], [2.1, 4.15, 16.0], [2.95, 7.07, 16.0], [4.2, 1.96, 16.01], [5.05, 4.88, 15.99], [7.16, 2.68, 16.0], [-1.69, 6.82, 16.62], [0.41, 4.63, 16.63], [1.26, 7.56, 16.63], [2.52, 2.44, 16.62], [3.37, 5.36, 16.63], [-4.63, 6.1, 16.61], [5.47, 3.17, 16.61], [-2.53, 3.91, 16.62], [-0.43, 1.72, 16.62], [-2.53, 3.9, 18.53], [-0.42, 1.71, 18.52], [0.42, 4.62, 18.53], [-4.63, 6.09, 18.51], [2.53, 2.44, 18.53], [3.37, 5.36, 18.53], [-1.68, 6.82, 18.53], [5.48, 3.17, 18.52], [1.27, 7.55, 18.52], [-1.26, 5.11, 19.16], [0.84, 2.92, 19.15], [1.68, 5.85, 19.15], [-3.37, 7.3, 19.15], [3.79, 3.65, 19.14], [-4.22, 4.39, 19.15], [-0.41, 8.03, 19.15], [-2.1, 2.2, 19.14], [-6.32, 6.57, 19.14], [6.34, 3.64, 0.92], [5.07, 5.84, 0.91], [-5.02, 5.83, 0.91], [0.01, 1.43, 0.91], [-1.26, 3.63, 0.89], [-2.48, 5.83, 0.89], [2.58, 1.44, 0.92], [1.27, 3.6, 0.91], [0.04, 5.79, 0.88], [5.12, 1.44, 0.91], [3.82, 3.63, 0.92], [2.55, 5.8, 0.92], [1.31, 7.99, 0.91], [7.63, 2.87, 2.98], [-2.48, 2.88, 2.99], [-3.74, 5.08, 2.98], [1.32, 0.69, 2.98], [0.04, 2.87, 2.98], [-1.21, 5.06, 2.97], [-2.46, 7.26, 2.97], [2.58, 2.87, 2.99], [1.31, 5.05, 2.98], [0.06, 7.24, 2.97], [5.11, 2.88, 2.99], [3.84, 5.07, 2.99], [2.58, 7.25, 2.98], [-2.46, 4.32, 5.06], [-3.71, 6.51, 5.05], [1.34, 2.12, 5.04], [0.08, 4.31, 5.06], [-1.18, 6.5, 5.06], [3.87, 2.12, 5.05], [2.6, 4.3, 5.04], [1.34, 6.49, 5.04], [6.39, 2.12, 5.05], [5.13, 4.31, 5.06], [3.87, 6.51, 5.04], [-6.25, 6.5, 5.04], [-1.2, 2.12, 5.06], [-1.17, 3.56, 7.13], [-2.42, 5.78, 7.15], [2.64, 1.38, 7.13], [1.38, 3.54, 7.13], [0.1, 5.74, 7.12], [5.15, 1.38, 7.14], [3.89, 3.55, 7.14], [2.63, 5.73, 7.09], [1.35, 7.93, 7.08], [6.4, 3.56, 7.13], [5.15, 5.75, 7.12], [-4.95, 5.76, 7.09], [0.1, 1.37, 7.09], [0.12, 2.8, 9.17], [-1.15, 4.98, 9.21], [-2.39, 7.22, 9.27], [2.69, 2.8, 9.26], [1.38, 4.97, 9.16], [0.12, 7.18, 9.17], [5.17, 2.82, 9.27], [3.92, 5.0, 9.18], [2.65, 7.18, 9.11], [7.7, 2.81, 9.12], [-2.42, 2.83, 9.2], [-3.66, 5.0, 9.16], [1.4, 0.63, 9.14], [1.36, 2.1, 11.26], [0.1, 4.23, 11.3], [-1.14, 6.3, 11.27], [2.69, 4.3, 11.3], [1.42, 6.41, 11.17], [6.53, 2.02, 11.23], [5.26, 4.33, 11.34], [3.97, 6.46, 11.17], [-6.18, 6.44, 11.14], [-1.16, 2.07, 11.21], [-3.7, 6.4, 11.22], [4.0, 2.01, 11.69]], "top_of_the_easiest_route_A": [[-2.1, 2.19, 21.06], [-6.31, 6.56, 21.04], [0.85, 2.91, 21.06], [-4.21, 4.38, 21.06], [-3.35, 7.3, 21.06], [3.8, 3.65, 21.06], [-1.25, 5.11, 21.08], [5.92, 1.46, 21.06], [1.69, 5.83, 21.06], [-0.83, 3.4, 21.69], [1.28, 1.2, 21.67], [2.11, 4.13, 21.62], [-2.94, 5.59, 21.69], [4.23, 1.94, 21.62], [5.06, 4.87, 21.62], [0.01, 6.33, 21.69], [7.19, 2.69, 21.67], [2.94, 7.06, 21.67], [5.03, 4.46, 23.58], [3.69, 6.58, 23.55], [-6.31, 6.56, 23.5], [-1.25, 2.24, 23.5], [-2.57, 4.43, 23.49], [-3.74, 6.54, 23.5], [1.32, 2.08, 23.55], [-0.01, 4.31, 23.49], [-1.18, 6.58, 23.49], [3.9, 2.17, 23.58], [2.48, 4.3, 23.58], [1.23, 6.54, 23.5], [6.4, 2.28, 23.55], [2.98, 0.7, 13.44], [-1.22, 5.1, 13.44], [-0.36, 7.97, 13.44], [0.87, 2.91, 13.44], [1.71, 5.86, 13.44], [-6.27, 6.54, 13.41], [3.82, 3.6, 13.5], [-4.12, 4.34, 13.42], [6.79, 4.32, 13.45], [4.26, 1.9, 14.1], [0.04, 6.29, 14.15], [7.22, 2.63, 14.11], [2.13, 4.14, 14.09], [3.04, 7.03, 14.05], [1.3, 1.2, 14.09], [5.1, 4.82, 14.1], [-2.9, 5.57, 14.11], [-0.82, 3.38, 14.1], [-2.91, 5.58, 16.01], [-0.82, 3.39, 16.0], [0.03, 6.3, 16.02], [1.29, 1.2, 15.99], [2.13, 4.13, 16.0], [3.0, 7.04, 15.97], [4.25, 1.92, 16.01], [5.09, 4.84, 16.01], [7.2, 2.65, 15.99], [-1.65, 6.79, 16.65], [0.45, 4.6, 16.64], [1.31, 7.52, 16.62], [2.56, 2.42, 16.62], [3.4, 5.34, 16.62], [-4.6, 6.07, 16.62], [5.51, 3.14, 16.63], [-2.5, 3.87, 16.63], [-0.39, 1.68, 16.62], [-2.51, 3.88, 18.53], [-0.4, 1.69, 18.52], [0.44, 4.61, 18.54], [-4.61, 6.07, 18.52], [2.55, 2.42, 18.52], [3.39, 5.34, 18.52], [-1.66, 6.8, 18.54], [5.5, 3.15, 18.53], [1.29, 7.53, 18.52], [-1.25, 5.1, 19.17], [0.86, 2.9, 19.15], [1.7, 5.83, 19.15], [-3.35, 7.28, 19.15], [3.81, 3.64, 19.14], [-4.2, 4.38, 19.15], [-0.39, 8.02, 19.15], [-2.08, 2.18, 19.15], [-6.3, 6.56, 19.14], [6.29, 3.69, 0.91], [5.02, 5.89, 0.91], [-5.07, 5.88, 0.9], [-0.04, 1.48, 0.9], [-1.31, 3.68, 0.88], [-2.53, 5.88, 0.88], [2.53, 1.49, 0.92], [1.23, 3.65, 0.91], [-0.01, 5.84, 0.88], [5.07, 1.48, 0.91], [3.78, 3.68, 0.92], [2.5, 5.85, 0.91], [1.26, 8.04, 0.9], [7.54, 2.97, 2.96], [-2.58, 2.98, 2.97], [-3.83, 5.17, 2.97], [1.22, 0.79, 2.97], [-0.06, 2.97, 2.97], [-1.31, 5.16, 2.96], [-2.56, 7.35, 2.97], [2.48, 2.97, 2.98], [1.22, 5.15, 2.98], [-0.03, 7.34, 2.97], [5.02, 2.97, 2.98], [3.75, 5.16, 2.99], [2.49, 7.35, 2.97], [-2.6, 4.46, 5.04], [-3.85, 6.66, 5.03], [1.2, 2.27, 5.03], [-0.07, 4.44, 5.05], [-1.31, 6.64, 5.04], [3.73, 2.27, 5.04], [2.46, 4.45, 5.06], [1.2, 6.63, 5.04], [6.26, 2.27, 5.03], [4.98, 4.46, 5.05], [3.73, 6.64, 5.04], [-6.39, 6.64, 5.01], [-1.35, 2.27, 5.03], [-1.38, 3.74, 7.11], [-2.6, 5.96, 7.1], [2.45, 1.58, 7.1], [1.18, 3.74, 7.13], [-0.07, 5.91, 7.13], [4.97, 1.58, 7.1], [3.7, 3.76, 7.15], [2.46, 5.92, 7.13], [1.16, 8.12, 7.05], [6.2, 3.76, 7.1], [4.94, 5.94, 7.13], [-5.14, 5.95, 7.05], [-0.1, 1.56, 7.06], [-0.14, 3.03, 9.14], [-1.39, 5.19, 9.19], [-2.61, 7.44, 9.17], [2.44, 3.04, 9.21], [1.24, 5.18, 9.21], [-0.12, 7.39, 9.13], [4.93, 3.08, 9.22], [3.64, 5.83, 10.25], [2.4, 7.46, 9.05], [7.44, 3.03, 9.09], [-2.75, 3.05, 9.19], [-3.9, 5.29, 9.11], [1.15, 0.87, 9.09], [1.05, 2.24, 11.18], [-0.2, 4.42, 11.27], [-1.38, 6.6, 11.29], [3.69, 2.24, 11.32], [2.33, 4.27, 11.52], [6.21, 2.22, 11.19], [5.0, 4.38, 11.53], [-6.4, 6.63, 11.1], [-1.44, 2.24, 11.16], [-2.82, 4.46, 11.27], [-3.9, 6.71, 11.17], [1.25, 6.63, 11.26]]}, "run_times": ["search for forms and paths on the learned potential PET-MAD, 20 runs (107 to 163 atoms): 2 to 3,417 s each on 8 vCPUs (AMD EPYC, Intel Xeon).", "search for forms and paths on the learned potential PET-MAD, 2 runs (162 to 164 atoms): 2,621 to 7,516 s each on 16 vCPUs (Intel Xeon).", "force constants on the learned potential PET-MAD, from which DFT's optimiser starts, 19 runs (162 to 163 atoms): 48 to 369 s each on 8 vCPUs (AMD EPYC, Intel Xeon).", "r²SCAN relaxations of forms, paths and saddles in the DFT code, 25 runs (162 to 163 atoms): 15 to 214 s each on one H100.", "r²SCAN single point, with a search for lower electronic states, in the DFT code, 19 runs (107 to 163 atoms): 34 to 56 s each on one H100.", "PBEsol stresses of the perfect crystal, for its lattice, in the DFT code (1 atoms): 4 s on 16 vCPUs (AMD EPYC).", "PBEsol single point, with a search for lower electronic states, in the DFT code, 5 runs (162 to 163 atoms): 24 to 31 s each on one H100.", "RPBE stresses of the perfect crystal, for its lattice, in the DFT code (1 atoms): 5 s on 16 vCPUs (AMD EPYC).", "RPBE single point, with a search for lower electronic states, in the DFT code, 5 runs (162 to 163 atoms): 25 to 29 s each on one H100.", "r²SCAN single point, with a search for lower electronic states, in the DFT code (163 atoms): 45 s on one H200.", "PBEsol single point, with a search for lower electronic states, in the DFT code (163 atoms): 28 s on one H200.", "RPBE single point, with a search for lower electronic states, in the DFT code (163 atoms): 33 s on one H200.", "r²SCAN relaxations of forms, paths and saddles in the DFT code, 7 runs (107 to 108 atoms): 177 to 686 s each on 8 vCPUs (AMD EPYC 9755).", "PBEsol single point, with a search for lower electronic states, in the DFT code, 5 runs (107 to 108 atoms): 364 to 915 s each on 8 vCPUs (AMD EPYC, AMD EPYC 9755).", "RPBE single point, with a search for lower electronic states, in the DFT code, 5 runs (107 to 108 atoms): 389 to 1,281 s each on 8 vCPUs (AMD EPYC, AMD EPYC 9755).", "r²SCAN single point, with a search for lower electronic states, in the DFT code (108 atoms): 371 s on 16 vCPUs (AMD EPYC)."]}